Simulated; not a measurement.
{"formula": "TmTe", "space_group": "Fm-3m", "property": "the f ion's valence, multiplet and levels, and the gap that they leave", "method": {"name": "the Hubbard-I limit, starting from the crystal as relaxed in r²SCAN+U (U = 5 eV on Tm)", "program": "Elk 10.2.4; Quantum ESPRESSO 7.5 for the free ion's tabulated level and orbital", "run_in": "PBEsol", "as_run": ["Hubbard-I limit, from all-electron PBEsol without spin in Elk, with Tm's 4f electrons held in its core. The model omits their mixing with the bands, and their crystal field. The count is changed on every Tm at once, so a dilute one's levels may differ."], "by_quantity": ["band gap: PBEsol with Hubbard-I f levels", "effective moment of the f ion: the free ion's multiplets, at 300 K", "valence of the f ion: Hubbard-I limit"], "in_general": "All-electron PBEsol holds the f electrons in the core. Half an electron more or fewer gives the energy to gain or lose one. The free ion's multiplets are added, scaled to the lanthanides' measured spectra and ionisation energies (NIST). Mixing, crystal field and relaxation are left out. The loss energy is within 0.4 eV of EuO's and Ce₂O₃'s measured gaps, the gain energy 1 eV under Eu₂O₃'s (arXiv:1203.6771, cond-mat/0503667). Elk gives the crystal's levels, Quantum ESPRESSO the free ion's level and orbital, and TRIQS its multiplets. Our own scripts integrate the orbital's repulsion, add these up and choose the valence.", "caveats": ["The f level, and any gap that it sets, moves by about 0.3 eV with the size of the sphere in which the f electrons are held.", "Its ground states have the 4f electrons of Tm in the valence, without multiplets, so a moment is a spin moment alone. The real Tm²⁺ ion also has a larger orbital moment."]}, "notes": ["Hubbard-I limit, from all-electron PBEsol without spin in Elk, with Tm's 4f electrons held in its core. The model omits their mixing with the bands, and their crystal field. The count is changed on every Tm at once, so a dilute one's levels may differ."], "caution": "Some of these results are doubtful; see the notes after them.", "structure": {"cell": {"a": 6.372}, "sites": [["Tm", "4a", 0, 0, 0], ["Te", "4b", 0.5, 0.5, 0.5]], "relaxed_in": "r²SCAN+U (U = 5 eV on Tm)", "starting_structure": "a measured one from the Crystallography Open Database"}, "values": {"f_ion's_valence_in_the_Hubbard-I_limit": 2, "energy_to_lift_an_f_electron_into_the_empty_bands_in_the_Hubbard-I_limit_in_eV": 0.3, "energy_to_bring_an_electron_from_the_filled_bands_into_the_f_shell_in_the_Hubbard-I_limit_in_eV": null, "gap_in_the_Hubbard-I_limit_where_it_is_zero_or_a_4f_level_sets_it_in_eV": 0.3, "PBEsol_gap_of_the_bands_other_than_f_at_the_valence_in_the_Hubbard-I_limit_in_eV": 1.2, "free_f_ion's_effective_moment_at_300_K_in_μB": 4.5}, "notes_on_the_results": {"notes": ["Tm is divalent here, with thirteen 4f electrons. For each Tm, it would cost 0.3 eV to lift one into the empty bands. The cost of adding one to a divalent ion is too high to be calculated.", "The cost of lifting one is within the method's error of zero, so Tm may instead be trivalent, or between the two. The atoms were fixed: a larger cell would favour the lower valence, and a smaller one the higher.", "With divalent Tm, the other bands have a gap of 1.2 eV, which PBEsol usually makes 1 to 2 eV too small. The smallest gap is that from 4f to the empty bands, here 0.3 eV.", "The free ion's ground multiplet is ²F7/2, with g = 1.14 and a saturated moment of 4.0 μB, and the next lies 1.1 eV higher. Its effective moment at 300 K is 4.5 μB.", "Leaving the ion in an excited multiplet gives further strong peaks, which cost up to 4.2 eV more in photoemission."], "on_the_method": {"caveats": ["The cost of lifting one is within the method's error of zero, so Tm may instead be trivalent, or between the two."]}}, "run_times": {"this_calculation": ["Elk, PBEsol all-electron ground state with f electrons in the core, 4 runs (2 atoms): 16 to 19 s each on 4 vCPUs (AMD EPYC), summing to 70 s."]}}